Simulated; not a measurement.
{"formula": "La(SeO3)2", "space_group": "C2/c", "property": "Bader charges", "method": {"name": "r²SCAN, with Bader's analysis of the density", "program": "our DFT code", "known_error": "In our tests on over 100 crystals, our DFT code's and VASP's mean charges of an element differed by 0.01 e in the median, and by about 0.3 e at most, in perchlorates, where our DFT code's match a calculation with all the electrons."}, "notes": ["Sites are numbered by element in the order of the structure's list, and are given only where an element's atoms differ by 0.05 e or more.", "A Bader charge is not an oxidation state: in a salt it's usually smaller, and in an alloy it also counts how the atoms share the space.", "Our own script averages the atoms' charges, and gives any maximum of the density on a bond between two like atoms of a non-metal or metalloid to those atoms.", "Electrons between the atoms, as in an electride, count as an atom's unless the density has a maximum there.", "The remaining notes are on the crystal's structure and ground state.", "Without a U, r²SCAN can turn an insulating oxide or halide with moments into a metal.", "r²SCAN can give a metal moments that are too large, or that the real one lacks, and can choose the wrong order."], "caution": "The crystal's structure or ground state is in some doubt; see the notes after the results.", "values": {"mean_charges_e": {"La": 2.32, "Se": 2.2, "O": -1.12}, "charges_of_unlike_sites_e": {"O1": -1.11, "O2": -1.16, "O3": -1.09}, "mean_basin_volumes_Å3": {"La": 18.4, "Se": 14.3, "O": 14.9}}, "structure": {"cell": {"a": 11.32, "b": 8.053, "c": 7.421, "beta": 124.87}, "sites": [["La", "4e", 0, 0.1579, 0.25], ["Se", "8f", 0.1899, 0.4928, 0.7106], ["O", "8f", 0.0993, 0.333, 0.0844], ["O", "8f", 0.133, 0.0449, 0.6402], ["O", "8f", 0.1852, 0.3867, 0.5068]], "relaxed_in": "r²SCAN", "starting_structure": "a calculated one from the Alexandria database"}, "ground_state": {"method": "r²SCAN", "program": "our DFT code", "energy_above_hull_meV_per_atom": 101, "magnetic_order": "antiferromagnetic", "kind_of_order_is_decided_in_this_method": false}, "notes_on_the_results": {"notes": ["The remaining notes are on the crystal's structure and ground state.", "Another structure of this formula, one built by analogy with a form of CeSe₂O₆, in space group P2_1/c, lies 6 meV per atom below the crystal.", "The magnetic order is undecided, since the lowest states are too close to rank with confidence."]}, "run_times": {"this_property": ["Our DFT code, r²SCAN single point with Bader charges (18 atoms, 7×7×7 k-mesh, spin-polarised): 54 s on 16 vCPUs (AMD EPYC)."]}}